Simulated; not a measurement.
{"formula": "C28H22Br4O4", "space_group": "P-1", "property": "orbital make-up of the electronic states", "method": {"name": "r²SCAN+rVV10, with Löwdin's projections of the states", "program": "our DFT code", "known_error": "In our tests on 61 crystals, our DFT code and VASP agreed within 0.05 eV on a centre and 1 point on a share nine times in ten, but another choice of orbitals often changes a share by 10 to 60% of itself, and typically moves a centre by 0.1 eV, or by 0.3 for an early metal's d and 0.7 for a metal's p."}, "notes": ["Our DFT code projects the states on free atoms' orbitals, made orthogonal by Löwdin's method, and our own script averages over energy, so counts and shares are approximate.", "A shell's centre is the mean energy of the middle 80% of its filled states, over all its element's atoms, and its marks are the means around their 10% and 90% points. Its count includes its share of the bonds, so a formally empty shell has one too.", "What a shell has below the lowest energy that is counted, as in the 2s bands of N, O and F, is left out, so its count can be short.", "Energies are from the valence-band top, and states are counted down to −12 eV. A shell may have gaps between its marks, so its centre is a mean and needn't be a level. Weight in a distant band can pull a mark far out, and the centre too.", "The shares of the highest filled and the lowest empty state are means over any states that are degenerate with them. Those within 0.3 eV can differ, since a flatter band nearby can outweigh that state.", "The rest of the states lies in shells that aren't named, such as most elements' outer s, or in no orbital, as between the atoms.", "These states are calculated without spin–orbit coupling, which would split Br 4p."], "caution": "The crystal's structure or ground state is in some doubt; see the notes after the results.", "structure": {"cell": {"a": 7.679, "b": 8.138, "c": 10.13, "alpha": 75.14, "beta": 75.26, "gamma": 84.37}, "sites": [["C", "2i", 0.0302, 0.0128, 0.0568], ["C", "2i", 0.0596, 0.1798, 0.0674], ["C", "2i", 0.063, 0.8733, 0.1682], ["C", "2i", 0.114, 0.2077, 0.1772], ["C", "2i", 0.1197, 0.893, 0.2798], ["C", "2i", 0.1354, 0.3813, 0.1926], ["C", "2i", 0.1478, 0.7464, 0.3964], ["C", "2i", 0.149, 0.064, 0.2886], ["C", "2i", 0.3444, 0.9363, 0.711], ["C", "2i", 0.3791, 0.0987, 0.7206], ["C", "2i", 0.3826, 0.8004, 0.819], ["C", "2i", 0.4421, 0.8221, 0.9303], ["C", "2i", 0.441, 0.1225, 0.8307], ["C", "2i", 0.4706, 0.9861, 0.9405], ["H", "2i", 0.036, 0.2895, 0.9864], ["H", "2i", 0.0404, 0.7451, 0.1656], ["H", "2i", 0.0281, 0.4102, 0.279], ["H", "2i", 0.0492, 0.7554, 0.4937], ["H", "2i", 0.1323, 0.6259, 0.3728], ["H", "2i", 0.1287, 0.4767, 0.0962], ["H", "2i", 0.2629, 0.3897, 0.2192], ["H", "2i", 0.2804, 0.7468, 0.4175], ["H", "2i", 0.2579, 0.9945, 0.5335], ["H", "2i", 0.4667, 0.7098, 0.0086], ["H", "2i", 0.4668, 0.2509, 0.83], ["O", "2i", 0.202, 0.0916, 0.3874], ["O", "2i", 0.2794, 0.9003, 0.6136], ["Br", "2i", 0.3397, 0.2908, 0.5785], ["Br", "2i", 0.3499, 0.5783, 0.8048]], "relaxed_in": "r²SCAN+rVV10", "starting_structure": "a measured one from the Crystallography Open Database"}, "values": {"filled_shells": {"C 2p": {"electrons_per_atom": 2.7, "centre_eV": -5.26, "lower_mark_eV": -9.4, "upper_mark_eV": -1.5}, "H 1s": {"electrons_per_atom": 0.6, "centre_eV": -5.69, "lower_mark_eV": -9.7, "upper_mark_eV": -3.4}, "O 2p": {"electrons_per_atom": 4.6, "centre_eV": -4.45, "lower_mark_eV": -9.0, "upper_mark_eV": -1.0}, "Br 4p": {"electrons_per_atom": 5.0, "centre_eV": -2.95, "lower_mark_eV": -6.1, "upper_mark_eV": -1.4}}, "shares_within_0.3_eV_of_the_valence_band_top_percent": {"C 2p": 71, "O 2p": 21, "Br 4p": 6, "H 1s": 1, "the rest": 1}, "shares_within_0.3_eV_of_the_conduction_band_bottom_percent": {"C 2p": 73, "O 2p": 23, "H 1s": 2, "the rest": 1}, "shares_of_the_highest_filled_state_percent": {"C 2p": 73, "O 2p": 19, "Br 4p": 6, "H 1s": 1, "the rest": 1}, "shares_of_the_lowest_empty_state_percent": {"C 2p": 73, "O 2p": 23, "H 1s": 3, "the rest": 1}}, "ground_state": {"method": "r²SCAN+rVV10", "program": "our DFT code", "energy_above_hull_meV_per_atom": 214, "magnetic_order": "none"}, "notes_on_the_results": {"notes": ["The remaining notes are on the crystal's structure and ground state.", "In our tests on crystals of molecules, so narrow a gap in r²SCAN+rVV10 was typically 25 to 40% narrower than HSE06's, which may itself be too narrow."]}, "run_times": {"this_property": ["Our DFT code, r²SCAN+rVV10 single point with density of states (58 atoms, 48 k-points, 336-point k-mesh for the density of states): 94 s on 16 vCPUs (AMD EPYC)."]}}